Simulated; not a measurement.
{"formula": "DyGa", "space_group": "Cmcm", "property": "Raman spectrum", "method": {"name": "harmonic modes at Γ, from force constants by displacements in r²SCAN", "program": "Our DFT code, with our own scripts for the modes and their symmetries", "known_error": "In our tests on 8 metals, half of 23 measured Raman lines were met within 2.1%, but three were 13 to 15% off."}, "notes": ["The lines' areas aren't calculated.", "Scattering by magnons is left out.", "The k-points can move a metal's low modes far: in our tests a denser mesh raised one by half in one metal, and made a large imaginary one real in another.", "Our tests of these vibrations against measurement had no crystal with a partly filled 4f shell in the core.", "The remaining notes are on the crystal's structure and ground state.", "Dy is calculated as trivalent, with its 4f electrons held in the core, so their moment and levels are left out. Its PAW file is pslibrary's, regenerated with an added f projector that was set by agreement with VASP."], "caution": "Some of these results are doubtful; see the notes after them.", "values": {"lines_allowed_by_symmetry": 6, "strongest_line_cm-1": null, "strongest_line_percent_of_area": null, "strongest_line_efficiency_1e-9_per_cm_per_sr": null, "total_efficiency_1e-9_per_cm_per_sr": null, "lines": [{"frequency_cm-1": 84, "symmetry": "B1g", "kinetic_energy_and_motion": "Dy 78%, Ga 22%"}, {"frequency_cm-1": 93, "symmetry": "B3g", "kinetic_energy_and_motion": "Dy 94%"}, {"frequency_cm-1": 103, "symmetry": "Ag", "kinetic_energy_and_motion": "Dy 96%"}, {"frequency_cm-1": 144, "symmetry": "B1g", "kinetic_energy_and_motion": "Ga 78%, Dy 22%"}, {"frequency_cm-1": 182, "symmetry": "Ag", "kinetic_energy_and_motion": "Ga 96%"}, {"frequency_cm-1": 201, "symmetry": "B3g", "kinetic_energy_and_motion": "Ga 94%"}], "optical_modes_by_where_symmetry_allows_them": {"Raman": "2Ag + 2B1g + 2B3g", "infrared": "B1u + B2u + B3u"}}, "structure": {"cell": {"a": 4.311, "b": 10.823, "c": 4.051}, "sites": [["Dy", "4c", 0, 0.1391, 0.25], ["Ga", "4c", 0, 0.4254, 0.25]], "relaxed_in": "r²SCAN", "starting_structure": "a measured one from the Crystallography Open Database"}, "ground_state": {"method": "r²SCAN", "program": "our DFT code", "energy_above_hull_meV_per_atom": 0, "magnetic_order_without_4f_moments": "ferromagnetic"}, "notes_on_the_results": {"notes": ["In r²SCAN the crystal has no gap, so any laser would be in resonance.", "A separate calculation of its harmonic spectrum, by frozen waves, found no imaginary mode at its own wavevectors.", "The remaining notes are on the crystal's structure and ground state.", "DFT often gives a metal weak moments, outside its 4f shells, that the real one lacks, so this one's may not be real. In the real crystal, ordered 4f spins can induce such weak moments, and set their order."]}, "run_times": {"this_property": ["Our DFT code, r²SCAN finite-difference Γ-point phonons with their ground state (4 atoms, 2,048 k-points, spin-polarised): 2.4 min on 16 vCPUs (AMD EPYC)."]}}